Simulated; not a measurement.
{"formula": "Zr2Ni3Sn2", "space_group": "R3m", "property": "relaxed structure and formation energy", "method": {"name": "r²SCAN", "program": "dft", "known_error": "On alloys and other crystals with few anions or none in our tests, it missed measured formation enthalpies by 0.05 eV per atom and volumes by 1.5% on average. Its competing phases and elements may have used any of our builds. Put on one zero, their energies agreed within 0.13 meV per atom in nine of ten, but about one magnetic run in fifty ended in another state."}, "notes": ["A learned potential took the relaxation's first steps, and DFT finished it. No distortion of lower symmetry was looked for, except any that an order of spins or orbitals brings, so the crystal may be unstable against one.", "The values with spin–orbit coupling rest on a further run, with no atom moved. All the others leave it out.", "The hull is built from a list of measured and predicted phases of these elements, in the same method. Most of those were relaxed by a learned potential and then loosely by DFT, which in a few left the potential's cell as it was.", "In our tests the cohesive energies of 22 transition metals missed by 0.4 eV per atom on average, and a compound carries its elements' errors in proportion.", "The states at the Fermi level are averaged over about 0.1 eV.", "A label such as Zr1 counts that element's sites, in the structure's order.", "The formation energy is relative to ω-Zr (lower in r²SCAN than its usual form), ferromagnetic fcc Ni and grey Sn.", "Our list of phases has no other structure of this formula, so none was compared.", "r²SCAN puts grey tin, the reference for Sn, about 0.1 eV per atom too far below white tin, the metal (against the real difference in Mehl et al., arXiv:2010.07168). So a metal's formation energy can be about 0.1 eV too high for each Sn atom, as our fit to measured intermetallics also finds, with a wide scatter. That changes its energy above the hull only where elemental Sn is a competing phase."], "structure": {"cell": {"a": 4.373, "c": 21.562}, "sites": [["Zr", "3a", 0, 0, 0], ["Zr", "3a", 0, 0, 0.4936], ["Ni", "3a", 0, 0, 0.1211], ["Ni", "3a", 0, 0, 0.6218], ["Ni", "3a", 0, 0, 0.8779], ["Sn", "3a", 0, 0, 0.248], ["Sn", "3a", 0, 0, 0.746]], "relaxed_in": "r²SCAN", "before_relaxation": {"source": "a calculated one from the Open Quantum Materials Database", "space_group": "R3m", "cell": {"a": 4.403, "c": 21.699}, "sites": [["Zr", "3a", 0, 0, 0], ["Zr", "3a", 0, 0, 0.4935], ["Ni", "3a", 0, 0, 0.1213], ["Ni", "3a", 0, 0, 0.6223], ["Ni", "3a", 0, 0, 0.8751], ["Sn", "3a", 0, 0, 0.2488], ["Sn", "3a", 0, 0, 0.7457]]}}, "values": {"formation_energy_eV_per_atom": -0.567, "energy_above_hull_meV_per_atom": 82, "cohesive_energy_eV_per_atom": 5.12, "band_gap_eV": 0.0, "states_at_fermi_level_per_eV_per_atom": 0.42, "unenhanced_sommerfeld_coefficient_mJ_per_K2_per_mol_of_atoms": 0.99, "density_g_per_cm3": 8.31, "volume_Å3_per_atom": 17.01, "magnetic_order": "none", "formation_energy_with_spin_orbit_eV_per_atom": -0.566, "band_gap_with_spin_orbit_eV": 0.0, "states_at_fermi_level_with_spin_orbit_per_eV_per_atom": 0.42, "dimensions_of_bonding": 3, "is_polar": true, "nearest_neighbours_Å": {"Zr–Ni": 2.61, "Ni–Sn": 2.65}, "neighbours": {"Zr1": "5 Ni (1 at 2.61, 1 at 2.63 and 3 at 2.70 Å) and 6 Sn (3 at 3.05 and 3 at 3.12 Å)", "Zr2": "7 Ni (3 at 2.66, 3 at 2.75 and 1 at 2.76 Å) and 6 Sn (3 at 3.07 and 3 at 3.15 Å)", "Ni1": "4 Zr (1 at 2.61 and 3 at 2.66 Å), 4 Sn (3 at 2.68 and 1 at 2.74 Å) and 3 Ni at 3.19 Å", "Ni2": "4 Sn (3 at 2.67 and 1 at 2.68 Å), 4 Zr (3 at 2.70 and 1 at 2.76 Å) and 3 Ni at 3.02 Å", "Ni3": "4 Zr (1 at 2.63 and 3 at 2.75 Å), 4 Sn (3 at 2.65 and 1 at 2.84 Å) and 6 Ni (3 at 3.02 and 3 at 3.19 Å)", "Sn1": "7 Ni (3 at 2.65, 3 at 2.67 and 1 at 2.74 Å) and 6 Zr (3 at 3.12 and 3 at 3.15 Å)", "Sn2": "5 Ni (4 at 2.68 and 1 at 2.84 Å) and 6 Zr (3 at 3.05 and 3 at 3.07 Å)"}, "lowest_mixture_of_other_formulas": [{"formula": "ZrNiSn", "space_group": "F-43m", "share_of_atoms": 0.75, "formation_energy_eV_per_atom": -0.754, "structure_is_from": "the Materials Project"}, {"formula": "Zr2Ni7", "space_group": "C2/m", "share_of_atoms": 0.161, "formation_energy_eV_per_atom": -0.402, "structure_is_from": "the Materials Project"}, {"formula": "Ni3Sn2", "space_group": "Pnma", "share_of_atoms": 0.089, "formation_energy_eV_per_atom": -0.215, "structure_is_from": "the Materials Project"}], "energy_above_that_mixture_meV_per_atom": 82}, "notes_on_the_results": {"notes": ["No lower state came from starting with parallel or opposed spins."]}, "run_times": {"relaxation_and_ground_state": ["The learned potential PET-OMat, first guess at the structure, which DFT may not use (7 atoms): 12 s on 4 vCPUs (AMD EPYC).", "r²SCAN single point, 7 runs: from 9 s (7 atoms, 256 k-points, light settings) to 28 s (14 atoms, 128 k-points, spin-polarised, light settings) on 4 vCPUs (AMD EPYC), summing to 2.0 min.", "r²SCAN single point, 2 runs (14 atoms, 128 k-points, spin-polarised, light settings): 18 to 19 s each on 16 vCPUs (AMD EPYC).", "r²SCAN relaxation (7 atoms, 392 k-points, 6 steps): 30 s on 4 vCPUs (AMD EPYC).", "r²SCAN single point with band energies (7 atoms, 392 k-points, bands at 180 k-points): 27 s on 4 vCPUs (AMD EPYC).", "r²SCAN single point with density of states (7 atoms, 196 k-points, 1,568-point k-mesh for the density of states): 20 s on 4 vCPUs (AMD EPYC).", "r²SCAN+SOC single point with density of states (7 atoms, 196 k-points, 1,568-point k-mesh for the density of states): 27 s on 16 vCPUs (AMD EPYC).", "Together these used 31 vCPU-minutes."]}}